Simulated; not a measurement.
{"formula": "Sc2PtGe2", "space_group": "C2/m", "property": "relaxed structure and formation energy", "method": {"name": "r²SCAN", "program": "dft", "known_error": "On alloys and other crystals with few anions or none in our tests, it missed measured formation enthalpies by 0.05 eV per atom and volumes by 1.5% on average. Its competing phases and elements may have used any of our builds. Put on one zero, their energies agreed within 0.13 meV per atom in nine of ten, but about one magnetic run in fifty ended in another state."}, "notes": ["A learned potential took the relaxation's first steps, and DFT finished it. No distortion of lower symmetry was looked for, except any that an order of spins or orbitals brings, so the crystal may be unstable against one.", "The values with spin–orbit coupling rest on a further run, with no atom moved and the spins started along c. All the others leave it out.", "The hull is built from a list of measured and predicted phases of these elements, in the same method. Most of those were relaxed by a learned potential and then loosely by DFT, which in a few left the potential's cell as it was.", "In our tests the cohesive energies of 22 transition metals missed by 0.4 eV per atom on average, and a compound carries its elements' errors in proportion.", "The states at the Fermi level are averaged over about 0.1 eV.", "A label such as Sc1 counts that element's sites, in the structure's order.", "The formation energy is relative to hcp Sc (ferromagnetic in r²SCAN, unlike the real metal; the moments lower that metal by about 40 meV per Sc atom), fcc Pt and diamond Ge."], "caution": "Some of these results are doubtful; see the notes after them.", "structure": {"cell": {"a": 9.974, "b": 4.168, "c": 9.803, "beta": 116.34}, "sites": [["Sc", "4i", 0.0056, 0, 0.3249], ["Sc", "4i", 0.1828, 0, 0.1108], ["Pt", "4i", 0.278, 0, 0.6674], ["Ge", "4i", 0.3597, 0, 0.4435], ["Ge", "4i", 0.4653, 0, 0.1112]], "relaxed_in": "r²SCAN", "before_relaxation": {"source": "a guess, made by putting other elements into a structure that a learned potential had relaxed, and scaling its cell", "space_group": "C2/m", "cell": {"a": 10.111, "b": 4.172, "c": 9.743, "beta": 117.08}, "sites": [["Sc", "4i", 0.0024, 0, 0.322], ["Sc", "4i", 0.1832, 0, 0.1039], ["Pt", "4i", 0.2763, 0, 0.657], ["Ge", "4i", 0.3644, 0, 0.4408], ["Ge", "4i", 0.4738, 0, 0.1127]]}}, "values": {"formation_energy_eV_per_atom": -1.016, "energy_above_hull_meV_per_atom": 31, "cohesive_energy_eV_per_atom": 5.32, "band_gap_eV": 0.0, "states_at_fermi_level_per_eV_per_atom": 0.64, "unenhanced_sommerfeld_coefficient_mJ_per_K2_per_mol_of_atoms": 1.51, "density_g_per_cm3": 7.83, "volume_Å3_per_atom": 18.26, "magnetic_order": "ferromagnetic", "kind_of_order_is_decided_in_this_method": false, "net_moment_μB_per_formula_unit": 0.24, "formation_energy_with_spin_orbit_eV_per_atom": -1.011, "band_gap_with_spin_orbit_eV": 0.0, "states_at_fermi_level_with_spin_orbit_per_eV_per_atom": 0.66, "dimensions_of_bonding": 3, "is_polar": false, "nearest_neighbours_Å": {"Pt–Ge": 2.47, "Sc–Ge": 2.82}, "neighbours": {"Sc1": "7 Ge at 2.85 to 3.19 Å, 4 Pt (1 at 2.86, 2 at 2.98 and 1 at 3.25 Å) and 4 Sc (1 at 3.29, 1 at 3.48 and 2 at 3.62 Å)", "Sc2": "6 Ge at 2.82 to 3.01 Å, 2 Pt at 2.91 Å and 6 Sc at 3.29 to 3.67 Å", "Pt": "4 Ge (2 at 2.47, 1 at 2.52 and 1 at 2.66 Å) and 6 Sc at 2.86 to 3.25 Å", "Ge1": "3 Pt (2 at 2.47 and 1 at 2.66 Å), 1 Ge at 2.51 Å and 6 Sc at 2.93 to 3.19 Å", "Ge2": "1 Pt at 2.52 Å, 1 Ge at 2.56 Å and 7 Sc at 2.82 to 3.01 Å"}, "shortest_distances_of_other_pairs_Å": {"Pt–Pt": 3.72}, "lowest_mixture_of_other_formulas": [{"formula": "ScPtGe", "space_group": "Pnma", "share_of_atoms": 0.6, "formation_energy_eV_per_atom": -1.149, "structure_is_from": "the Materials Project"}, {"formula": "ScGe", "space_group": "Cmcm", "share_of_atoms": 0.4, "formation_energy_eV_per_atom": -0.895, "structure_is_from": "the Materials Project"}], "energy_above_that_mixture_meV_per_atom": 31}, "notes_on_the_results": {"notes": ["Another structure of this formula, one from OQMD in space group P4/mbm, lies 1 meV per atom above the crystal, which counts as a tie, and its volume is about 3% smaller.", "The magnetic order is undecided, since the lowest states are too close to rank with confidence. DFT often gives a metal weak moments that the real one lacks, so this one's may not be real."]}, "run_times": {"relaxation_and_ground_state": ["The learned potential PET-MAD, first guess at the structure, which DFT may not use (10 atoms): 13 s on 4 vCPUs (Intel Xeon).", "r²SCAN single point, 2 runs (10 atoms): 29 s (200 k-points, light settings) and 37 s (64 k-points, spin-polarised) on 4 vCPUs (Intel Xeon).", "r²SCAN single point, 12 runs: from 6 s (10 atoms, 200 k-points, spin-polarised, light settings) to 1.7 min (20 atoms, 120 k-points, spin-polarised, light settings) on 16 vCPUs, summing to 4.0 min.", "r²SCAN relaxation (10 atoms, 240 k-points, spin-polarised, 6 steps): 18 s on 16 vCPUs (AMD EPYC).", "r²SCAN single point with band energies (10 atoms, 540 k-points, bands at 346 k-points, spin-polarised): 42 s on 16 vCPUs (AMD EPYC).", "r²SCAN single point with density of states (10 atoms, 135 k-points, 1,080-point k-mesh for the density of states, spin-polarised): 21 s on 16 vCPUs (AMD EPYC).", "r²SCAN+SOC single point with density of states (10 atoms, 135 k-points, 1,080-point k-mesh for the density of states): 64 s on 16 vCPUs (AMD EPYC).", "Together these used 1.8 vCPU-hours."]}}